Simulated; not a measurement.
{"formula": "BaNi2Ga9", "space_group": "P6/mmm", "property": "plasma frequency and Fermi velocity", "method": {"name": "r²SCAN", "program": "The DFT code and BoltzTraP2 26.3.1", "known_error": "In our tests on 28 metals, its plasma frequencies missed the measured ones by 13% in the median and were mostly too high, most of all in the magnets Fe and FeSn, at 1.7 and 2.6 times the measured."}, "notes": ["BoltzTraP2 interpolated the bands from 228 irreducible k-points. The sums over the Fermi surface are at 300 K, without spin–orbit coupling. The plasma frequency is Drude's, unscreened. All electrons are taken to have one mean free path λ, which isn't calculated. Correlations that make electrons heavier are left out."], "values": {"plasma_frequency_eV": 4.06, "rms_fermi_velocity_1e5_m_per_s": 5.64, "resistivity_times_mean_free_path_1e-16_ohm_m2": 18.5, "lowest_plasma_frequency_eV": 3.9, "highest_plasma_frequency_eV": 4.36, "resistivity_times_mean_free_path_along_best_axis_1e-16_ohm_m2": 15.9, "resistivity_times_mean_free_path_along_worst_axis_1e-16_ohm_m2": 20.1}, "structure": {"cell": {"a": 7.902, "c": 3.992}, "sites": [["Ba", "1a", 0, 0, 0], ["Ni", "2c", "1/3", "2/3", 0], ["Ga", "3f", 0.5, 0, 0], ["Ga", "6m", 0.2109, 0.4218, 0.5]], "relaxed_in": "r²SCAN", "starting_structure": "a calculated one from the Alexandria database"}, "ground_state": {"method": "r²SCAN", "program": "dft", "energy_above_hull_meV_per_atom": 73, "magnetic_order": "none"}, "notes_on_the_results": {"notes": ["The plasma frequency is 3.90 eV in the ab plane and 4.36 along c, with a root mean square of 4.06. On their own k-mesh, these sums have 0.36 states per eV and atom at the Fermi level.", "The resistivity times λ is 20.1 × 10⁻¹⁶ Ω m² in the ab plane and 15.9 along c, with a harmonic mean of 18.5."]}, "run_times": {"this_property": ["r²SCAN single point with band energies (12 atoms, 250 k-points, bands at 49 k-points): 18 s on 4 vCPUs (AMD EPYC).", "r²SCAN single point with band energies, 4 runs (12 atoms, 250 k-points): from 15 s (bands at 108 k-points) to 20 s (bands at 320 k-points) on 16 vCPUs (AMD EPYC), summing to 69 s.", "BoltzTraP2, band interpolation and Boltzmann transport, 3 runs (12 atoms, 9 bands): from 8 s (108 irreducible k-points) to 9 s (228 irreducible k-points) on 4 vCPUs (AMD EPYC), summing to 26 s.", "Together these used 21 vCPU-minutes."]}}